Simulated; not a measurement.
{"formula": "Na4BaSb2", "space_group": "R-3m", "property": "effective masses", "method": {"name": "r²SCAN+rVV10 without spin–orbit coupling or phonons, as the bare bands' conductivity masses, averaged over each edge's carriers at 300 K", "program": "The DFT code and BoltzTraP2 26.3.1", "known_error": "In our tests against HSE06 with spin–orbit coupling, r²SCAN's mean masses were 8% off for the electrons of 12 semiconductors and 13% off for the holes of nine, which were mostly too light."}, "notes": ["A carrier's mass is the harmonic mean over directions.", "The distance to the next band is the least at one k-point, among the states within 0.1 eV of the edge.", "Spin–orbit coupling on its heavy atoms can change the masses markedly.", "Coordinates of k are in the reciprocal axes of the conventional cell.", "The remaining notes are on the crystal's structure and ground state.", "The gap in r²SCAN+rVV10 is typically 20 to 30% too narrow, by our tests.", "With spin–orbit coupling a gap in r²SCAN+rVV10 is usually too narrow, so it needn't be nearer the real one than the gap without."], "caution": "Some of these results are doubtful; see the notes after them.", "structure": {"cell": {"a": 5.267, "c": 27.175}, "sites": [["Na", "6c", 0, 0, 0.1376], ["Na", "6c", 0, 0, 0.418], ["Ba", "3a", 0, 0, 0], ["Sb", "6c", 0, 0, 0.2543]], "relaxed_in": "r²SCAN+rVV10", "starting_structure": "a calculated one from the Alexandria database"}, "values": {"electron_mass_mₑ": 0.38, "electron_masses_by_direction_mₑ": {"in the ab plane": 0.43, "along c": 0.32}, "electron_density_of_states_mass_mₑ": 0.86, "effective_density_of_conduction_states_at_300_K_per_cm3": 2e+19, "conduction_bottom_at": "Γ", "distance_to_the_next_conduction_band_eV": 0.45, "hole_mass_mₑ": 0.71, "hole_masses_by_direction_mₑ": {"in the ab plane": 1.5, "along c": 0.34}, "hole_density_of_states_mass_mₑ": 2.0, "effective_density_of_valence_states_at_300_K_per_cm3": 7.3e+19, "valence_top_at": "near k = (0.06, 0.05, 0)", "distance_to_the_next_valence_band_eV": 0.0}, "ground_state": {"method": "r²SCAN+rVV10", "program": "dft", "energy_above_hull_meV_per_atom": 13, "magnetic_order": "none"}, "notes_on_the_results": {"notes": ["With spin–orbit coupling the conduction bottom is at the zone-boundary point k = (0, 0.5, 1), so the electrons' masses may differ from these."]}, "run_times": {"this_property": ["r²SCAN+rVV10 single point with band energies, 2 runs (7 atoms, 49 k-points): 6 s (bands at 1 k-point) and 9 s (bands at 35 k-points) on 4 vCPUs (Intel Xeon).", "r²SCAN+rVV10 single point with band energies, 5 runs (7 atoms, 49 k-points): from 9 s (bands at 178 k-points) to 15 s (bands at 320 k-points) on 16 vCPUs (Intel Xeon), summing to 56 s.", "BoltzTraP2, band interpolation and Boltzmann transport (7 atoms, 5 bands, 684 irreducible k-points): 17 s on 4 vCPUs (AMD EPYC).", "Together these used 17 vCPU-minutes."]}}